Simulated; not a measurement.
{"formula": "Ag3NiF7", "space_group": "C2/m", "property": "orbital make-up of the electronic states", "method": {"name": "r²SCAN+U (U = 2.4 eV on Ni), with Löwdin's projections of the states", "program": "our DFT code", "known_error": "In our tests on eleven compounds of Cr to Ni, VASP's U, which acts on other orbitals than our DFT code's, gave the d states 1 to 9 points more of the valence edge, in one made the lowest empty state another band's, and moved the d states' centre up by up to 0.4 eV and the anion's p down by up to 0.6 in the five where those were compared, while another choice of orbitals often changes a share by 10 to 60% of itself."}, "notes": ["Our DFT code projects the states on free atoms' orbitals, made orthogonal by Löwdin's method, and our own script averages over energy, so counts and shares are approximate.", "A shell's centre is the mean energy of the middle 80% of its filled states, over all its element's atoms, and its marks are the means around their 10% and 90% points. Its count includes its share of the bonds, so a formally empty shell has one too.", "What a shell has below the lowest energy that is counted, as in the 2s bands of N, O and F, is left out, so its count can be short.", "Energies are from the valence-band top, and states are counted down to −12 eV. A shell may have gaps between its marks, so its centre is a mean and needn't be a level. Weight in a distant band can pull a mark far out, and the centre too.", "The U lowers the filled states of the shell that it acts on and raises the empty ones, so these figures depend on its size.", "The shares of the highest filled and the lowest empty state are means over any states that are degenerate with them. Those within 0.3 eV can differ, since a flatter band nearby can outweigh that state.", "The rest of the states lies in shells that aren't named, such as most elements' outer s, or in no orbital, as between the atoms. Most metals' empty p shells aren't projected on, so their neighbours' counts and shares take in part of that weight.", "The remaining notes are on the crystal's structure and ground state.", "r²SCAN+U can choose the wrong magnetic order, or give one to a crystal that really has none."], "caution": "The crystal's structure or ground state is in some doubt; see the notes after the results.", "values": {"filled_shells": {"Ag 4d": {"electrons_per_atom": 9.5, "centre_eV": -2.49, "lower_mark_eV": -5.0, "upper_mark_eV": -1.1}, "Ni 3d": {"electrons_per_atom": 8.1, "centre_eV": -2.68, "lower_mark_eV": -5.8, "upper_mark_eV": -1.2}, "F 2p": {"electrons_per_atom": 5.7, "centre_eV": -3.88, "lower_mark_eV": -5.7, "upper_mark_eV": -1.4}}, "shares_within_0.3_eV_of_the_valence_band_top_percent": {"Ag 4d": 56, "F 2p": 38, "Ni 3d": 2, "the rest": 3}, "shares_within_0.3_eV_of_the_conduction_band_bottom_percent": {"Ag 4d": 56, "F 2p": 36, "Ni 3d": 4, "the rest": 4}, "shares_of_the_highest_filled_state_percent": {"Ag 4d": 55, "F 2p": 40, "Ni 3d": 3, "the rest": 2}, "shares_of_the_lowest_empty_state_percent": {"Ag 4d": 61, "F 2p": 33, "Ni 3d": 2, "the rest": 5}}, "structure": {"cell": {"a": 7.875, "b": 6.911, "c": 6.232, "beta": 119.62}, "sites": [["Ag", "2a", 0, 0, 0], ["Ag", "4h", 0, 0.3045, 0.5], ["Ni", "2b", 0, 0.5, 0], ["F", "2c", 0, 0, 0.5], ["F", "4i", 0.2868, 0, 0.0803], ["F", "8j", 0.1112, 0.2891, 0.2467]], "relaxed_in": "r²SCAN+U (U = 2.4 eV on Ni)", "starting_structure": "a calculated one from the Alexandria database"}, "ground_state": {"method": "r²SCAN+U", "program": "our DFT code", "energy_above_hull_meV_per_atom": 56, "magnetic_order": "antiferromagnetic"}, "notes_on_the_results": {"notes": ["The remaining notes are on the crystal's structure and ground state.", "The electrons with a U may settle in several states, and this is the lowest that a search found in this cell.", "The crystal has moments on Ag, which has no U, and in our tests on such compounds so narrow a gap in r²SCAN+U was typically a seventh of HSE06's."]}, "run_times": {"this_property": ["Our DFT code, r²SCAN+U single point with density of states (44 atoms, 90 k-points, 320-point k-mesh for the density of states, spin-polarised): 4.8 min on 16 vCPUs (AMD EPYC)."]}}